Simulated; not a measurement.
{"formula": "C16H8F4N2S2", "space_group": "P2_1/c", "property": "doping limits", "method": {"name": "r²SCAN+rVV10 supercells of the charged native defects, at one k-point, corrected for their size, and set against HSE06's band edges", "program": "VASP 6.6.1, with our DFT code for the band edges and the permittivity, and pydefect 0.10.1 for the correction", "known_error": "Where two crystals' limits differed by 0.75 eV or more, the one with the lower value had reached the higher measured carrier density in 26 of 26 p-type pairs, mostly against three oxides, and 36 of 47 n-type ones, and in wide gaps the limits can be too hopeful by 0.7 eV or more."}, "notes": ["A limit is the Fermi level at which the first of these native defects costs nothing, and says nothing of whether a dopant dissolves or is shallow. The growth may be as rich in F as the element is at 0 K, and isn't limited by the hot gas.", "The remaining notes are on the crystal's structure and ground state.", "In a crystal of molecules, the gap in r²SCAN+rVV10 was typically 35 to 45% narrower than by G₀W₀ in our tests."], "caution": "Some of these results are doubtful; see the notes after them.", "structure": {"cell": {"a": 5.6, "b": 7.469, "c": 16.938, "beta": 92.32}, "sites": [["C", "4e", 0.0177, 0.0283, 0.3448], ["C", "4e", 0.0308, 0.0474, 0.7287], ["C", "4e", 0.1619, 0.6306, 0.1224], ["C", "4e", 0.2504, 0.0145, 0.7674], ["C", "4e", 0.3259, 0.6333, 0.5126], ["C", "4e", 0.3352, 0.0234, 0.057], ["C", "4e", 0.4118, 0.5953, 0.2305], ["C", "4e", 0.495, 0.6538, 0.4552], ["H", "4e", 0.1026, 0.6293, 0.7442], ["H", "4e", 0.1883, 0.01, 0.3761], ["H", "4e", 0.2959, 0.0734, 0.8245], ["H", "4e", 0.4173, 0.1289, 0.2407], ["N", "4e", 0.3707, 0.6665, 0.1586], ["S", "4e", 0.1014, 0.7069, 0.0242], ["F", "4e", 0.1747, 0.0522, 0.1117], ["F", "4e", 0.5, 0.6978, 0.9114]], "relaxed_in": "r²SCAN+rVV10", "starting_structure": "a measured one from the Crystallography Open Database"}, "values": {"host_band_gap_eV": 3.81, "p_type_limit_above_valence_band_eV": 1.2, "n_type_limit_below_conduction_band_eV": 1.18, "growth_for_these_limits": "the only one that competing phases leave"}, "ground_state": {"method": "r²SCAN+rVV10", "program": "our DFT code", "energy_above_hull_meV_per_atom": 362, "magnetic_order": "none"}, "notes_on_the_results": {"notes": ["The limits are from vacancies of C, H, N, S and F; interstitial C, H, N, S and F; the antisites C on H, C on N, C on S, C on F, H on C, H on N, H on S, H on F, N on C, N on H, N on S, N on F, S on C, S on H, S on N, S on F, F on C, F on H, F on N and F on S. Of the sites of C and H, only three each were calculated. Net charges are in brackets, with any spin. The elements' usual charges are no guide here, so each is taken with its electrons paired at growing charges of both signs, up to one that is too great for it, and beyond 4 only as far as its ions' full charges lead. Unpaired electrons are tried where one of those states has a level for them. A listed state needn't be the defect's stable one anywhere in the gap, and at a high charge may include carriers that the host traps beside it. A defect that rebuilds its bonds in a way that wasn't calculated may cost less, which would make a limit too hopeful. The supercell has 128 atoms, and its images lie 9.3 Å apart. There, at one mean-value k-point, away from Γ, VASP relaxed 542 defect structures with PBEsol, and then, with r²SCAN+rVV10, each defect's best at each charge that it held. A relaxation stops, often at its first step in the second functional, once it is predicted to gain under 4 meV more in the first or 8 meV in the second, and that gain is counted. One that runs out of steps may have up to 50 meV left. The size correction (after Kumagai and Oba) uses a static permittivity of 3.2 to 3.7 by axis.", "Aligned by the mean electrostatic potential, HSE06's valence-band top lies 0.39 eV below r²SCAN+rVV10's, and its conduction-band bottom 0.34 eV above r²SCAN+rVV10's, whose gap is 3.07 eV with the supercell's settings. The chemical potentials are bounded by the crystal's competing phases, calculated in our DFT code with r²SCAN+rVV10 at 0 K, and by H₂ and N₂ at 1000 K and 1 bar, with free energies from CODATA and the NIST-JANAF tables. Any lower form of its own formula is ignored. These energies put the crystal 361 meV per atom above its competing phases of other formulas, so it is taken as level with them, which narrows the chemical potentials' range or fixes them. No growth is in equilibrium with so unstable a crystal. Its own atoms' chemical potentials are on average 0.36 eV higher than those that are used, and one element's may be many times that, which could shift a limit either way.", "p-type limit: 1.20 eV, counted from the valence-band top into the gap. With the Fermi level there, N on C (+) costs nothing. This is with chemical potentials, counted from the elements at 0 K, of 0.00 eV for C, −0.85 eV for H, 0.00 eV for N, 0.00 eV for S and −2.61 eV for F, in equilibrium with elemental C, elemental S, solid NH₄(HF)₃F from the Materials Project and solid NH₄HF₂ from the Materials Project. By these energies the crystal can't form from H₂ and N₂ at 1000 K and 1 bar (−0.71 eV for H and −1.03 eV for N).", "In that growth, with the Fermi level at the valence-band top, the formation energies, in the order in which the donors would pin it, are −1.20 eV for N on C (+), −0.67 eV for interstitial H (+), −0.09 eV for S on N (+), 0.41 eV for S on H (+), 1.14 eV for S on C (2+), 0.86 eV for the H vacancy (+), 0.94 eV for N on S (+), 0.94 eV for the F vacancy (+), 1.00 eV for S on F (+, spin 1), 1.24 eV for S on C (+, spin 1/2), 1.41 eV for interstitial F (+), 2.84 eV for N on H (2+), 2.95 eV for interstitial S (2+), 1.57 eV for the N vacancy (+), 1.62 eV for N on H (+, spin 1/2), 1.66 eV for F on C (+), 1.67 eV for H on C (+), 1.74 eV for interstitial S (+, spin 1/2), 3.58 eV for the C vacancy (2+), 3.71 eV for F on N (2+), 3.88 eV for interstitial C (2+), 3.92 eV for N on F (2+), 2.03 eV for the C vacancy (+, spin 1/2), 2.23 eV for interstitial N (+), 2.28 eV for C on H (+), 2.38 eV for H on S (+), 2.39 eV for F on S (+), 4.81 eV for H on N (2+), 2.53 eV for interstitial C (+, spin 1/2), 2.96 eV for C on N (+), 3.08 eV for F on N (+, spin 1/2), 3.15 eV for C on S (+, spin 1/2), 3.35 eV for H on N (+, spin 1/2) and 4.06 eV for C on F (+). Where a defect costs more at a greater charge, by these energies it never takes that charge with the Fermi level in the gap. For a lower form of the C vacancy (2+), a lower form of interstitial C (2+), a lower form of C on H (+), a lower form of C on F (+), a lower form of H on C (+), a lower form of H on S (+), a lower form of S on F (+, spin 1), a lower form of F on C (+) and F on C (3+) there is only a rough estimate from PBEsol, by which each would pin the Fermi level later. N on C (+) has 1 H at 1.02 Å, where C had 1 H at 1.08 Å.", "n-type limit: 1.18 eV, counted from the conduction-band bottom into the gap. With the Fermi level there, S on F (−) costs nothing. This is in the same growth.", "In that growth, with the Fermi level at the conduction-band bottom, the formation energies, in the order in which the acceptors would pin it, are −1.18 eV for S on F (−), −0.81 eV for N on S (−), −0.49 eV for S on H (−), −0.20 eV for N on C (−), −0.16 eV for interstitial F (−), −0.08 eV for F on S (−), 0.33 eV for interstitial S (2−), 0.20 eV for interstitial S (−, spin 1/2), 0.35 eV for the F vacancy (−), 0.52 eV for the S vacancy (−, spin 1/2), 0.60 eV for the N vacancy (−), 1.30 eV for the C vacancy (2−), 0.73 eV for N on F (−, spin 1/2), 1.50 eV for N on F (2−), 1.77 eV for S on C (2−), 1.95 eV for N on H (2−), 0.97 eV for H on S (−), 1.01 eV for interstitial N (−), 1.03 eV for the C vacancy (−, spin 1/2), 1.08 eV for N on H (−, spin 1/2), 1.17 eV for the H vacancy (−), 2.40 eV for C on S (2−), 1.21 eV for F on C (−), 1.28 eV for H on C (−), 1.35 eV for S on N (−), 1.41 eV for interstitial H (−), 4.48 eV for F on C (3−), 1.64 eV for C on N (−), 3.31 eV for H on C (2−, spin 1/2), 3.47 eV for interstitial C (2−), 3.49 eV for F on C (2−, spin 1/2), 1.80 eV for C on S (−, spin 1/2), 2.21 eV for interstitial C (−, spin 1/2), 4.57 eV for F on N (2−), 2.42 eV for C on H (−), 5.34 eV for C on H (2−, spin 1/2), 3.18 eV for H on N (−, spin 1/2), 3.30 eV for F on N (−, spin 1/2) and 4.04 eV for C on F (−). Where a defect costs more at a greater charge, by these energies it never takes that charge with the Fermi level in the gap. For a lower form of interstitial H (−), a lower form of C on H (−), H on C (3−), S on C (−) and a lower form of F on C (−) there is only a rough estimate from PBEsol, by which each would pin the Fermi level later. S on F (−) has 1 C at 1.70 Å, where F had 1 C at 1.33 Å, and lies 0.4 Å off the site.", "HSE06 often falls short in a gap this wide. DD-RSH-CAM, a hybrid whose exact exchange follows the crystal's screening in r²SCAN, puts the band edges 5.3 eV apart, by our DFT code and without spin–orbit coupling. With its edges in place of HSE06's, the same defects would give a p-type limit of 1.99 eV and an n-type limit of 1.89 eV. In our tests on four oxides and nitrides, published n-type limits lay within about 0.2 eV of DD-RSH-CAM's, and three p-type ones between the two hybrids'.", "The C vacancy (4+), the C vacancy (3+), the H vacancy (3+), the H vacancy (2+), the N vacancy (3+), the N vacancy (2+), the S vacancy (2+), the S vacancy (+), the F vacancy (3+), the F vacancy (2+), interstitial C (4+), interstitial C (3+), interstitial H (3+), interstitial H (2+), interstitial N (3+), interstitial N (2+), interstitial S (4+), interstitial S (3+), interstitial F (3+), interstitial F (2+), C on H (3+), C on H (2+), C on N (3+), C on N (2+), C on S (2+), C on F (3+), C on F (2+), H on C (3+), H on C (2+), H on N (4+), H on N (3+), H on S (3+), H on S (2+), H on F (2+), H on F (+), N on C (3+), N on C (2+), N on H (4+), N on H (3+), N on S (3+), N on S (2+), N on F (4+), N on F (+), N on F (3+), S on C (4+), S on C (3+), S on H (3+), S on H (2+), S on N (3+), S on N (2+), S on F (3+), S on F (2+), F on H (2+), F on H (+), F on N (4+), F on N (3+), F on S (3+) and F on S (2+) are left out, since each doesn't hold that charge here, and takes electrons from the valence band or from distant atoms. The C vacancy (4−), the C vacancy (3−), the H vacancy (3−), the H vacancy (2−), the N vacancy (3−), the N vacancy (2−), the S vacancy (2−), the F vacancy (3−), the F vacancy (2−), interstitial C (4−), interstitial C (3−), interstitial H (3−), interstitial H (2−), interstitial N (3−), interstitial N (2−), interstitial S (4−), interstitial S (3−), interstitial F (3−), interstitial F (2−), C on H (3−), C on H (5−), C on H (4−), C on N (3−), C on N (2−), C on S (4−), C on S (3−), C on F (3−), C on F (2−), H on N (2−), H on S (3−), H on S (2−), H on F (2−), H on F (−), N on C (3−), N on C (2−), N on H (4−), N on H (3−), N on S (3−), N on S (2−), N on F (4−), N on F (3−), S on C (4−), S on C (3−), S on H (3−), S on H (2−), S on N (3−), S on N (2−), S on F (3−), S on F (2−), F on H (2−), F on H (−), F on N (4−), F on N (3−), F on S (3−) and F on S (2−) are left out, since each doesn't hold that charge here, and gives electrons to the conduction band or to distant atoms. Whether a defect holds a charge was tested only in PBEsol or r²SCAN, so a state that is left out might be held with the Fermi level between r²SCAN's band edge and HSE06's. One of the runs for each of S on C (2+) and N on F (2−) gave no usable energy, so a cheaper form may have been missed. A hole or an electron in a wide orbital that is made of a band's own states is taken to move with that band's edge from r²SCAN to HSE06. The formation energies above include that change, which is 0.79 eV for the C vacancy (2+), 0.79 eV for interstitial C (2+), 0.79 eV for interstitial S (2+), 0.39 eV for C on S (+, spin 1/2), 0.79 eV for H on N (2+), 0.79 eV for N on H (2+), 0.79 eV for N on F (2+), 0.39 eV for S on F (+, spin 1), 0.34 eV for the S vacancy (−, spin 1/2), 0.69 eV for interstitial C (2−), 0.34 eV for C on H (2−, spin 1/2) and 0.69 eV for F on N (2−).", "The remaining notes are on the crystal's structure and ground state.", "Its volume ends 7% smaller than in the measured structure from which it began. The calculation leaves out thermal and zero-point expansion."]}, "run_times": {"this_property": ["Our DFT code, r²SCAN single point, 2 runs (64 atoms): 9 s (12 k-points) and 23 s (70 k-points) on 16 vCPUs (Intel Xeon).", "Our DFT code, r²SCAN single point with band energies, 4 runs (64 atoms): from 18 s (30 k-points, bands at 4 k-points) to 41 s (12 k-points, bands at 57 k-points) on 16 vCPUs (Intel Xeon), summing to 1.8 min.", "Our DFT code, HSE06 single point with band energies (64 atoms, 8 k-points, bands at 2 k-points): 2.0 min on 32 vCPUs (Intel Xeon).", "Our DFT code, r²SCAN DFPT Γ-point phonons, permittivity and Born charges with their ground state (64 atoms, 12 k-points, further k-points of its own for the field's response): 4.2 min on 16 vCPUs (Intel Xeon).", "pydefect, finite-size charge corrections, 618 runs: 1 to 5 s each on 4 vCPUs, summing to 24 min.", "Our DFT code, r²SCAN DFPT permittivity and Born charges with their ground state (64 atoms, 12 k-points, further k-points of its own for the field's response): 56 s on 16 vCPUs (Intel Xeon).", "Our DFT code, RPA@r²SCAN dielectric matrix at one q-point with its ground state (64 atoms, 2 k-points, 2,953 empty bands, 100 eV screening cutoff): 9.4 min on 16 vCPUs (Intel Xeon).", "Our DFT code, DD-RSH-CAM single point (64 atoms, 8 k-points): 1.9 min on 32 vCPUs (Intel Xeon).", "Our DFT code, DD-RSH-CAM's screened stand-in single point with band energies (64 atoms, 8 k-points, bands at 2 k-points): 2.7 min on 32 vCPUs (Intel Xeon).", "Its runs, timed or not, include those on the perfect crystal, and any on an element, but not those behind its hull of competing phases."]}}